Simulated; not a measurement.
{"subject": "Diffusion of Ir along the Σ5 (210)[001] symmetric tilt boundary of Mo (bcc)", "series": ["Solutes and the host's own atoms diffusing along the Σ5 (210)[001] symmetric tilt boundary of Mo (bcc), in which the moving element changes", "Diffusion of Ir along grain boundaries of Mo (bcc), in which the boundary changes", "Diffusion of Ir along the Σ5 (210)[001] symmetric tilt boundary of metals, in which the host changes"], "method": "Plane-wave PAW r²SCAN, at a cutoff of 570 eV, with no spin–orbit coupling, zero-point energy, tunnelling or entropy. The periodic cell has 146 sites and one defect, 7.0 Å from its images. Its size is fixed, as are the atoms at its second boundary, 13.1 Å away. The perfect crystal's cell has 128 sites, and meshes that are about as dense. A learned potential proposed the defect's forms and the hops between them, some of several atoms at once, within about 4.5 Å of the boundary. An optimiser of ours then relaxed on r²SCAN's forces the forms that might be lowest, and the forms and saddles of the lowest routes, aiming at 0.03 eV/Å, on 4 k-points and with a Gaussian smearing of 0.25 eV. Those runs had no spin. It passed by those of the host's hops that the potential, corrected by the case's DFT results, put about 0.3 eV or more under their route's top. For some lesser hop it found only a path that stays under the route's top, and no saddle. Hops in which atoms pass from site to site in a ring round the cell were left out. Each relaxed hop was traced from end to end, in steps that move no atom by more than about 1 Å, so a short one may have no points but its ends and its top. No frequencies were calculated. Each energy is a single point on 24 k-points, with a search for lower electronic states, extrapolated from a smearing of 0.15 eV. There the program solves a few k-points and interpolates to the rest, and the search's trials take a coarser mesh. The other methods are such single points on r²SCAN's deciding structures, on 24 k-points, scaled to their own volume of Mo: PBEsol (330 eV, lengths × 0.9932) and RPBE (330 eV, lengths × 1.008). Lengths, charges and moments are r²SCAN's. A route is a chain of hops that carries Ir on without end, at least partly along the named direction, and its migration barrier is its highest point over that defect's lowest form. A guest and its vacancy or extra atom travel together, within about half the cell's width, so routes on which they part are left out. Each activation energy counts from the lowest state in its own cell, so where the boundary binds the mover it can have a higher one than the crystal and still carry more. An activation energy adds the cost of forming that defect from the lowest state of Ir in the same cell, with the host's atoms taken from or given to the perfect crystal.", "known_errors": "In random cases without a gap, a second search, twice as hard and on another potential, changed the easiest direction's value by 0.03 eV on average (2% of the mean value), and by over 0.1 eV in 4 of 32, and the other direction's by 0.02 eV on average (1% of the mean value), and by over 0.1 eV in 3 of 32. In tests, mostly of metals' grain boundaries, a new search in a cell of about twice the area changed the easiest direction's value by 0.15 eV on average (8% of the mean value), and by over 0.1 eV in 7 of 12, and the other direction's by 0.13 eV on average (6% of the mean value), and by over 0.1 eV in 3 of 11. One ordered boundary or interface at 0 K isn't a real one, which is more disordered and has many routes.", "lab_check": "This sort missed its lab check, of activation energies in metals. Differences between guests in one metal were off by 0.41 eV, or 148% of their measured size. Differences between metals' self-diffusion were off by 0.50 eV, or 54% of their measured size. Most guests' measurements are of the triple product, which includes segregation, and were compared with the route's top over the guest in the perfect crystal. The median of three of our higher-energy boundaries stood for a polycrystal. Each was taken in its easiest direction, though a real polycrystal needs the harder ones too.", "clean_boundary": {"method": "r²SCAN", "crystal": "bcc", "sigma": 5, "disorientation_deg": 36.87, "energy_J_m2": 2.16, "excess_volume_A": 0.24, "work_of_separation_J_m2": 4.6, "roomiest_hole_radius_A": 2.07, "roomiest_hole_radius_in_the_bulk_A": 1.76, "repeat_in_coincidence_cells": 4, "found_by": "A search of 8,089 trials on interatomic potentials, ranked by the learned PET-MAD, varied the grains' slide, the boundary's number of atoms and its repeat, at the crystal's composition. r²SCAN relaxed the lowest candidates, and this is the lowest of those that ended soundly, or the simplest that ties with it. Another form lies within 3% of its energy."}, "doubts": ["Some of these results are doubtful; see the notes after them."], "in_the_perfect_crystal": [{"defect": "Ir on a site", "searched": {"PET-MAD": {"starts": 5, "forms": 1}, "r²SCAN": {"forms": 1}}, "forms": [{"form": "A", "Ir": {"neighbours_A": {"Mo": [2.76, 2.76, 2.76, 2.76, 2.76, 2.76, 2.76, 2.76, 3.1, 3.11, 3.11, 3.11, 3.11, 3.11]}, "next_atom_beyond_those_A": 4.45, "Voronoi_volume_A3": 15.9, "from_the_nearest_Mo_site_A": 0.0, "Bader_charge_e": -1.39}, "over_the_lowest_form_eV": {"r²SCAN": 0.0}}], "lowest_form_over_the_lowest_state_of_Ir_here_eV": {"r²SCAN": 0.0, "PBEsol": 0.0, "RPBE": 0.0}}, {"defect": "Ir in place of Mo, with one Mo vacancy", "searched": {"PET-MAD": {"starts": 25, "forms": 5, "paths": 10}, "r²SCAN": {"forms": 2, "paths": 2, "further_tops_looked_at": 1}}, "forms": [{"form": "A", "Ir": {"neighbours_A": {"Mo": [2.73, 2.73, 2.73, 2.73, 2.75, 2.75, 2.75, 3.09, 3.09, 3.09, 3.13, 3.13, 3.13]}, "next_atom_beyond_those_A": 4.43, "Voronoi_volume_A3": 17.1, "from_the_nearest_Mo_site_A": 0.01, "Bader_charge_e": -1.34}, "emptiest_Mo_site_before_it_was_emptied": {"neighbours_A": {"Mo": [2.73, 2.73, 2.73, 2.73, 2.73, 2.73, 2.73, 2.73, 3.15, 3.15, 3.15, 3.15, 3.15, 3.15]}, "next_atom_beyond_those_A": 4.46, "Voronoi_volume_A3": 15.6}, "nearest_atom_to_that_site_now_A": 2.67, "Ir_to_that_A": 2.72, "over_the_lowest_form_eV": {"r²SCAN": 0.0}}, {"form": "B", "Ir": {"neighbours_A": {"Mo": [2.72, 2.72, 2.72, 2.72, 2.78, 2.78, 2.78, 2.78, 3.1, 3.11, 3.11, 3.11, 3.17]}, "next_atom_beyond_those_A": 4.39, "Voronoi_volume_A3": 16.1, "from_the_nearest_Mo_site_A": 0.04, "Bader_charge_e": -1.44}, "emptiest_Mo_site_before_it_was_emptied": {"neighbours_A": {"Mo": [2.73, 2.73, 2.73, 2.73, 2.73, 2.73, 2.73, 2.73, 3.15, 3.15, 3.15, 3.15, 3.15, 3.15]}, "next_atom_beyond_those_A": 4.46, "Voronoi_volume_A3": 15.6}, "nearest_atom_to_that_site_now_A": 2.71, "Ir_to_that_A": 3.11, "over_the_lowest_form_eV": {"r²SCAN": 0.31}}], "lowest_form_over_the_lowest_state_of_Ir_here_eV": {"r²SCAN": 2.52, "PBEsol": 2.48, "RPBE": 2.27}, "main_hops": [{"hop": 1, "between_forms": ["A", "A"], "atoms_that_move_A": [["Ir", 2.71]], "Ir_at_the_top": {"neighbours_A": {"Mo": [2.66, 2.66, 2.66, 2.66, 2.66, 2.66]}, "next_atom_beyond_those_A": 3.35, "Voronoi_volume_A3": 19.0, "Bader_charge_e": -1.11}, "top_over_its_two_ends_eV": {"r²SCAN": [1.16, 1.16]}, "top_over_the_lowest_form_eV": {"r²SCAN": 1.16}}, {"hop": 2, "between_forms": ["A", "B"], "atoms_that_move_A": [["Mo", 2.66]], "Mo_at_the_top": {"neighbours_A": {"Mo": [2.65, 2.65, 2.65, 2.65, 2.73], "Ir": [2.65]}, "next_atom_beyond_those_A": 3.26, "Voronoi_volume_A3": 19.2, "Bader_charge_e": 0.27}, "top_over_its_two_ends_eV": {"r²SCAN": [1.26, 0.95]}, "top_over_the_lowest_form_eV": {"r²SCAN": 1.26}}], "lowest_route_in_any_direction": {"hops_in_a_repeat": 5, "repeat_A": 2.74, "highest_hop": 2, "migration_barrier_eV": {"r²SCAN": 1.26, "PBEsol": 1.14, "RPBE": 1.09}}}, {"defect": "Ir as an interstitial, or on a site beside an interstitial Mo atom", "not_calculated": "The learned potential put this defect's forms, and any routes that it found, over 1 eV above another's."}], "at_the_boundary": [{"defect": "Ir on a site", "searched": {"PET-MAD": {"starts": 43, "forms": 27}, "r²SCAN": {"forms": 2}}, "forms": [{"form": "A", "Ir": {"height_A": 0.49, "neighbours_A": {"Mo": [2.55, 2.56, 2.59, 2.62, 2.67, 2.73, 2.73, 2.74, 2.89, 3.0]}, "next_atom_beyond_those_A": 3.68, "Voronoi_volume_A3": 15.2, "from_the_nearest_Mo_site_A": 0.36, "Bader_charge_e": -1.36}, "over_the_lowest_form_eV": {"r²SCAN": 0.0}}], "lowest_form_over_the_lowest_state_of_Ir_here_eV": {"r²SCAN": 0.0, "PBEsol": 0.0, "RPBE": 0.0}}, {"defect": "Ir in place of Mo, with one Mo vacancy", "searched": {"PET-MAD": {"starts": 329, "forms": 397, "paths": 517}, "r²SCAN": {"forms": 44, "paths": 23, "further_tops_looked_at": 32}}, "forms": [{"form": "A", "Ir": {"height_A": 1.08, "neighbours_A": {"Mo": [2.58, 2.59, 2.67, 2.68, 2.72, 2.79, 2.88, 2.88, 3.01, 3.09, 3.15, 3.21]}, "next_atom_beyond_those_A": 4.17, "Voronoi_volume_A3": 16.0, "from_the_nearest_Mo_site_A": 0.26, "Bader_charge_e": -1.4}, "emptiest_Mo_site_before_it_was_emptied": {"height_A": 0.29, "neighbours_A": {"Mo": [2.51, 2.57, 2.59, 2.64, 2.72, 2.76, 2.78, 2.94, 3.03]}, "next_atom_beyond_those_A": 3.26, "Voronoi_volume_A3": 15.8}, "nearest_atom_to_that_site_now_A": 1.54, "Ir_to_that_A": 3.19, "host_atoms_well_off_their_sites": 3, "over_the_lowest_form_eV": {"r²SCAN": 0.0}}, {"form": "B", "Ir": {"height_A": 1.07, "neighbours_A": {"Mo": [2.58, 2.59, 2.67, 2.68, 2.72, 2.8, 2.86, 2.88, 3.01, 3.1, 3.14, 3.21]}, "next_atom_beyond_those_A": 4.18, "Voronoi_volume_A3": 16.0, "from_the_nearest_Mo_site_A": 0.33, "Bader_charge_e": -1.41}, "emptiest_Mo_site_before_it_was_emptied": {"height_A": 0.29, "neighbours_A": {"Mo": [2.51, 2.57, 2.59, 2.64, 2.72, 2.76, 2.78, 2.94, 3.03]}, "next_atom_beyond_those_A": 3.26, "Voronoi_volume_A3": 15.8}, "nearest_atom_to_that_site_now_A": 1.38, "Ir_to_that_A": 5.57, "host_atoms_well_off_their_sites": 2, "over_the_lowest_form_eV": {"r²SCAN": 0.0}}, {"form": "C", "Ir": {"height_A": 1.08, "neighbours_A": {"Mo": [2.6, 2.6, 2.66, 2.68, 2.71, 2.8, 2.87, 2.88, 3.01, 3.1, 3.14, 3.21]}, "next_atom_beyond_those_A": 4.2, "Voronoi_volume_A3": 16.0, "from_the_nearest_Mo_site_A": 0.29, "Bader_charge_e": -1.41}, "emptiest_Mo_site_before_it_was_emptied": {"height_A": 0.13, "neighbours_A": {"Mo": [2.51, 2.57, 2.58, 2.64, 2.73, 2.82, 2.86, 3.0, 3.04]}, "next_atom_beyond_those_A": 3.26, "Voronoi_volume_A3": 16.4}, "nearest_atom_to_that_site_now_A": 1.51, "Ir_to_that_A": 3.49, "host_atoms_well_off_their_sites": 2, "over_the_lowest_form_eV": {"r²SCAN": 0.05}}, {"form": "D", "Ir": {"height_A": 0.33, "neighbours_A": {"Mo": [2.57, 2.59, 2.6, 2.61, 2.63, 2.68, 2.72, 3.01, 3.02]}, "next_atom_beyond_those_A": 3.7, "Voronoi_volume_A3": 16.6, "from_the_nearest_Mo_site_A": 1.0, "Bader_charge_e": -1.31}, "emptiest_Mo_site_before_it_was_emptied": {"height_A": 1.04, "neighbours_A": {"Mo": [2.57, 2.63, 2.65, 2.65, 2.69, 2.79, 2.83, 3.03, 3.06, 3.11, 3.13, 3.17, 3.32]}, "next_atom_beyond_those_A": 4.13, "Voronoi_volume_A3": 15.8}, "nearest_atom_to_that_site_now_A": 2.36, "Ir_to_that_A": 2.36, "host_atoms_well_off_their_sites": 1, "over_the_lowest_form_eV": {"r²SCAN": 1.38}}, {"form": "E", "Ir": {"height_A": 0.25, "neighbours_A": {"Mo": [2.54, 2.58, 2.58, 2.58, 2.72, 2.77, 2.9, 2.9, 2.98, 3.24, 3.27]}, "next_atom_beyond_those_A": 3.88, "Voronoi_volume_A3": 16.0, "from_the_nearest_Mo_site_A": 0.54, "Bader_charge_e": -1.34}, "emptiest_Mo_site_before_it_was_emptied": {"height_A": 1.01, "neighbours_A": {"Mo": [2.57, 2.58, 2.64, 2.65, 2.72, 2.75, 2.8, 3.01, 3.05, 3.17, 3.19]}, "next_atom_beyond_those_A": 3.34, "Voronoi_volume_A3": 16.0}, "nearest_atom_to_that_site_now_A": 2.08, "Ir_to_that_A": 3.24, "host_atoms_well_off_their_sites": 1, "over_the_lowest_form_eV": {"r²SCAN": 1.55}}, {"form": "F", "Ir": {"height_A": 0.27, "neighbours_A": {"Mo": [2.54, 2.57, 2.58, 2.59, 2.72, 2.75, 2.89, 2.91, 3.02, 3.23, 3.25]}, "next_atom_beyond_those_A": 3.94, "Voronoi_volume_A3": 16.0, "from_the_nearest_Mo_site_A": 1.08, "Bader_charge_e": -1.35}, "emptiest_Mo_site_before_it_was_emptied": {"height_A": 1.04, "neighbours_A": {"Mo": [2.57, 2.63, 2.65, 2.65, 2.69, 2.79, 2.83, 3.03, 3.06, 3.11, 3.13, 3.17, 3.32]}, "next_atom_beyond_those_A": 4.13, "Voronoi_volume_A3": 15.8}, "nearest_atom_to_that_site_now_A": 2.15, "Ir_to_that_A": 3.25, "host_atoms_well_off_their_sites": 4, "over_the_lowest_form_eV": {"r²SCAN": 1.6}}, {"form": "G", "Ir": {"height_A": 1.51, "neighbours_A": {"Mo": [2.65, 2.69, 2.7, 2.72, 2.81, 2.85, 3.08, 3.11, 3.15, 3.16, 3.24]}, "next_atom_beyond_those_A": 3.38, "Voronoi_volume_A3": 17.9, "from_the_nearest_Mo_site_A": 0.2, "Bader_charge_e": -1.22}, "emptiest_Mo_site_before_it_was_emptied": {"height_A": 2.45, "neighbours_A": {"Mo": [2.59, 2.64, 2.64, 2.72, 2.73, 2.76, 2.78, 2.8, 3.06, 3.08, 3.13, 3.13, 3.16]}, "next_atom_beyond_those_A": 4.29, "Voronoi_volume_A3": 15.4}, "nearest_atom_to_that_site_now_A": 1.45, "Ir_to_that_A": 2.58, "host_atoms_well_off_their_sites": 1, "over_the_lowest_form_eV": {"r²SCAN": 1.91}}, {"form": "H", "Ir": {"height_A": 2.54, "neighbours_A": {"Mo": [2.61, 2.63, 2.64, 2.68, 2.69, 2.71, 2.87, 2.98, 2.98, 3.03, 3.07, 3.09]}, "next_atom_beyond_those_A": 4.27, "Voronoi_volume_A3": 16.2, "from_the_nearest_Mo_site_A": 0.11, "Bader_charge_e": -1.36}, "emptiest_Mo_site_before_it_was_emptied": {"height_A": 1.51, "neighbours_A": {"Mo": [2.69, 2.69, 2.76, 2.76, 2.79, 2.8, 2.83]}, "next_atom_beyond_those_A": 3.17, "Voronoi_volume_A3": 17.5}, "nearest_atom_to_that_site_now_A": 2.49, "Ir_to_that_A": 2.85, "over_the_lowest_form_eV": {"r²SCAN": 2.49}}], "lowest_form_over_the_lowest_state_of_Ir_here_eV": {"r²SCAN": 0.4, "PBEsol": 0.38, "RPBE": 0.33}, "main_hops": [{"hop": 1, "between_forms": ["E", "B"], "atoms_that_move_A": [["Ir", 3.49], ["Mo", 0.99], ["Mo", 0.96], ["Mo", 0.9]], "Ir_at_the_top": {"height_A": 0.63, "neighbours_A": {"Mo": [2.46, 2.53, 2.63, 2.65, 2.7, 2.82, 2.88]}, "next_atom_beyond_those_A": 3.16, "Voronoi_volume_A3": 17.7, "Bader_charge_e": -1.17}, "top_over_its_two_ends_eV": {"r²SCAN": [0.55, 2.1]}, "top_over_the_lowest_form_eV": {"r²SCAN": 2.11}}, {"hop": 2, "between_forms": ["one that isn't listed", "one that isn't listed"], "atoms_that_move_A": [["Mo", 2.16]], "Mo_at_the_top": {"height_A": 0.02, "neighbours_A": {"Mo": [2.57, 2.6, 2.65, 2.66], "Ir": [2.6]}, "next_atom_beyond_those_A": 3.08, "Voronoi_volume_A3": 18.5, "Bader_charge_e": 0.19}, "top_over_the_lowest_form_eV": {"r²SCAN": 2.2}}, {"hop": 3, "between_forms": ["one that isn't listed", "one that isn't listed"], "atoms_that_move_A": [["Mo", 2.16]], "Mo_at_the_top": {"height_A": 0.02, "neighbours_A": {"Mo": [2.58, 2.61, 2.65, 2.65], "Ir": [2.61]}, "next_atom_beyond_those_A": 3.06, "Voronoi_volume_A3": 18.5, "Bader_charge_e": 0.19}, "top_over_the_lowest_form_eV": {"r²SCAN": 2.21}}, {"hop": 4, "between_forms": ["one that isn't listed", "one that isn't listed"], "atoms_that_move_A": [["Mo", 2.21]], "Mo_at_the_top": {"height_A": 0.02, "neighbours_A": {"Mo": [2.57, 2.61, 2.63, 2.65], "Ir": [2.61]}, "next_atom_beyond_those_A": 3.07, "Voronoi_volume_A3": 18.5, "Bader_charge_e": 0.19}, "top_over_the_lowest_form_eV": {"r²SCAN": 2.25}}, {"hop": 5, "between_forms": ["F", "D"], "atoms_that_move_A": [["Mo", 2.18]], "Mo_at_the_top": {"height_A": 0.03, "neighbours_A": {"Mo": [2.57, 2.6, 2.64, 2.67], "Ir": [2.59]}, "next_atom_beyond_those_A": 3.09, "Voronoi_volume_A3": 18.5, "Bader_charge_e": 0.19}, "top_over_its_two_ends_eV": {"r²SCAN": [0.66, 0.88]}, "top_over_the_lowest_form_eV": {"r²SCAN": 2.26}}, {"hop": 6, "between_forms": ["H", "G"], "atoms_that_move_A": [["Ir", 2.67], ["Mo", 1.24]], "Ir_at_the_top": {"height_A": 2.08, "neighbours_A": {"Mo": [2.58, 2.59, 2.62, 2.65, 2.65, 2.69, 2.7]}, "next_atom_beyond_those_A": 3.12, "Voronoi_volume_A3": 17.2, "Bader_charge_e": -1.24}, "top_over_its_two_ends_eV": {"r²SCAN": [0.59, 1.16]}, "top_over_the_lowest_form_eV": {"r²SCAN": 3.08}}], "lowest_route_along_[001]": {"hops_in_a_repeat": 37, "repeat_A": {"[001]": 12.6, "[1-20]": 0.0}, "highest_hop": 5, "migration_barrier_eV": {"r²SCAN": 2.26, "PBEsol": 2.29, "RPBE": 2.13}}, "lowest_route_along_[1-20]": {"hops_in_a_repeat": 17, "repeat_A": {"[001]": 0.0, "[1-20]": 7.04}, "highest_hop": 6, "migration_barrier_eV": {"r²SCAN": 3.08, "PBEsol": 3.07, "RPBE": 2.8}}}, {"defect": "Ir as an interstitial, or on a site beside an interstitial Mo atom", "searched": {"PET-MAD": {"starts": 338, "forms": 185, "paths": 1053}, "r²SCAN": {"forms": 45, "paths": 21, "further_tops_looked_at": 28}}, "forms": [{"form": "A", "Ir": {"height_A": 0.0, "neighbours_A": {"Mo": [2.35, 2.35, 2.61, 2.61, 2.78, 2.79, 2.88, 2.89, 2.92, 2.92]}, "next_atom_beyond_those_A": 3.84, "Voronoi_volume_A3": 14.6, "from_the_nearest_Mo_site_A": 1.75, "Bader_charge_e": -1.45}, "over_the_lowest_form_eV": {"r²SCAN": 0.0}}, {"form": "B", "Ir": {"height_A": 0.0, "neighbours_A": {"Mo": [2.35, 2.35, 2.6, 2.61, 2.78, 2.79, 2.88, 2.89, 2.92, 2.92]}, "next_atom_beyond_those_A": 3.84, "Voronoi_volume_A3": 14.6, "from_the_nearest_Mo_site_A": 1.68, "Bader_charge_e": -1.44}, "over_the_lowest_form_eV": {"r²SCAN": 0.1}}, {"form": "C", "Ir": {"height_A": 0.0, "neighbours_A": {"Mo": [2.35, 2.35, 2.6, 2.61, 2.79, 2.79, 2.88, 2.89, 2.92, 2.92]}, "next_atom_beyond_those_A": 3.83, "Voronoi_volume_A3": 14.6, "from_the_nearest_Mo_site_A": 1.7, "Bader_charge_e": -1.44}, "over_the_lowest_form_eV": {"r²SCAN": 0.1}}, {"form": "D", "Ir": {"height_A": 0.0, "neighbours_A": {"Mo": [2.35, 2.35, 2.6, 2.61, 2.79, 2.79, 2.88, 2.89, 2.92, 2.92]}, "next_atom_beyond_those_A": 3.84, "Voronoi_volume_A3": 14.6, "from_the_nearest_Mo_site_A": 1.68, "Bader_charge_e": -1.44}, "host_atoms_well_off_their_sites": 5, "over_the_lowest_form_eV": {"r²SCAN": 0.21}}, {"form": "E", "Ir": {"height_A": 0.28, "neighbours_A": {"Mo": [2.38, 2.42, 2.43, 2.63, 2.71, 2.73]}, "next_atom_beyond_those_A": 3.07, "Voronoi_volume_A3": 15.6, "from_the_nearest_Mo_site_A": 1.73, "Bader_charge_e": -1.29}, "host_atoms_well_off_their_sites": 1, "over_the_lowest_form_eV": {"r²SCAN": 0.46}}, {"form": "F", "Ir": {"height_A": 1.22, "neighbours_A": {"Mo": [2.62, 2.63, 2.63, 2.71, 2.71, 2.72, 2.79, 2.8, 2.87, 3.07, 3.16, 3.22]}, "next_atom_beyond_those_A": 3.8, "Voronoi_volume_A3": 15.6, "from_the_nearest_Mo_site_A": 0.21, "Bader_charge_e": -1.34}, "Mo_atom_farthest_off_a_site": {"height_A": 0.11, "neighbours_A": {"Mo": [2.3, 2.39, 2.6, 2.63, 2.77], "Ir": [2.72]}, "next_atom_beyond_those_A": 2.98, "Voronoi_volume_A3": 15.4, "from_the_nearest_Mo_site_A": 1.66}, "Ir_to_that_A": 2.72, "host_atoms_well_off_their_sites": 1, "over_the_lowest_form_eV": {"r²SCAN": 0.58}}], "lowest_form_over_the_lowest_state_of_Ir_here_eV": {"r²SCAN": 1.51, "PBEsol": 1.68, "RPBE": 1.51}, "main_hops": [{"hop": 1, "between_forms": ["C", "one that isn't listed"], "atoms_that_move_A": [["Ir", 0.88]], "Ir_at_the_top": {"height_A": 0.17, "neighbours_A": {"Mo": [2.35, 2.38, 2.53, 2.6, 2.76, 2.79, 2.84]}, "next_atom_beyond_those_A": 3.01, "Voronoi_volume_A3": 15.4, "Bader_charge_e": -1.32}, "top_over_the_lowest_form_eV": {"r²SCAN": 0.51}}, {"hop": 2, "between_forms": ["A", "one that isn't listed"], "atoms_that_move_A": [["Ir", 3.96]], "Ir_at_the_top": {"height_A": 0.16, "neighbours_A": {"Mo": [2.34, 2.37, 2.56, 2.58, 2.72, 2.86]}, "next_atom_beyond_those_A": 2.95, "Voronoi_volume_A3": 15.5, "Bader_charge_e": -1.32}, "top_over_the_lowest_form_eV": {"r²SCAN": 0.56}}, {"hop": 3, "between_forms": ["E", "C"], "atoms_that_move_A": [["Ir", 0.89]], "Ir_at_the_top": {"height_A": 0.19, "neighbours_A": {"Mo": [2.35, 2.39, 2.52, 2.61, 2.75, 2.78, 2.86]}, "next_atom_beyond_those_A": 3.02, "Voronoi_volume_A3": 15.5, "Bader_charge_e": -1.32}, "top_over_its_two_ends_eV": {"r²SCAN": [0.09, 0.46]}, "top_over_the_lowest_form_eV": {"r²SCAN": 0.56}}, {"hop": 4, "between_forms": ["C", "E"], "atoms_that_move_A": [["Ir", 2.39], ["Mo", 1.21], ["Mo", 1.19], ["Mo", 1.14], ["Mo", 0.97], ["Mo", 0.91]], "Ir_at_the_top": {"height_A": 0.18, "neighbours_A": {"Mo": [2.35, 2.38, 2.56, 2.57, 2.72, 2.84]}, "next_atom_beyond_those_A": 2.99, "Voronoi_volume_A3": 15.5, "Bader_charge_e": -1.32}, "top_over_its_two_ends_eV": {"r²SCAN": [0.47, 0.1]}, "top_over_the_lowest_form_eV": {"r²SCAN": 0.56}}, {"hop": 5, "between_forms": ["D", "F"], "atoms_that_move_A": [["Ir", 3.02], ["Mo", 2.55], ["Mo", 2.4]], "Ir_at_the_top": {"height_A": 0.93, "neighbours_A": {"Mo": [2.43, 2.49, 2.49, 2.7, 2.85, 2.88, 2.92, 2.95, 3.02]}, "next_atom_beyond_those_A": 3.2, "Voronoi_volume_A3": 15.8, "Bader_charge_e": -1.3}, "top_over_its_two_ends_eV": {"r²SCAN": [1.69, 1.32]}, "top_over_the_lowest_form_eV": {"r²SCAN": 1.9}}], "lowest_route_along_[001]": {"hops_in_a_repeat": 6, "repeat_A": {"[001]": 12.6, "[1-20]": 0.0}, "highest_hop": 4, "migration_barrier_eV": {"r²SCAN": 0.56, "PBEsol": 0.46, "RPBE": 0.44}}, "lowest_route_along_[1-20]": {"hops_in_a_repeat": 16, "repeat_A": {"[001]": 0.0, "[1-20]": 7.04}, "highest_hop": 5}}], "result": {"in the perfect crystal": {"carried_in_r²SCAN_by": "Ir in place of Mo, with one Mo vacancy", "activation_energy_eV": {"r²SCAN": 3.78, "PBEsol": 3.62, "RPBE": 3.36}}, "along [001]": {"carried_in_r²SCAN_by": "Ir as an interstitial, or on a site beside an interstitial Mo atom", "activation_energy_eV": {"r²SCAN": 2.07, "PBEsol": 2.14, "RPBE": 1.94}}, "along [1-20]": {"carried_in_r²SCAN_by": "Ir as an interstitial, or on a site beside an interstitial Mo atom"}, "segregation_energy_eV_negative_if_bound": {"r²SCAN": -1.21, "PBEsol": -1.15, "RPBE": -1.16}, "easiest_top_over_the_lowest_state_in_the_perfect_crystal_eV": {"r²SCAN": 0.86, "PBEsol": 0.99, "RPBE": 0.79}, "easiest_direction_less_the_perfect_crystal_eV": {"r²SCAN": -1.71, "PBEsol": -1.47, "RPBE": -1.41}, "with_the_segregation_energy_counted": {"about": "That difference plus the segregation energy is the change in the activation energy of the flux of Ir, while it's dilute and in equilibrium with the perfect crystal. A strongly bound one soon fills its sites, and then gains less.", "easiest_direction_less_the_perfect_crystal_eV": {"r²SCAN": -2.92, "PBEsol": -2.63, "RPBE": -2.57}, "agreement": "The methods agree on the sign. In r²SCAN, PBEsol and RPBE that flux has a lower activation energy along the boundary. They span 0.35 eV, or 12% of the largest."}, "log10_rates": {"about": "The common logarithm of (kT/h) exp(−E/kT), per second, with that activation energy as E. The prefactor is assumed, and entropies and correlation are left out, so it may be off by a few powers of ten.", "at_100_C": {"easiest direction": {"r²SCAN": -15.1, "PBEsol": -16.0, "RPBE": -13.3, "spread": 2.7}, "perfect crystal": {"r²SCAN": -38.2, "PBEsol": -36.0, "RPBE": -32.5, "spread": 5.7}}, "at_400_C": {"easiest direction": {"r²SCAN": -2.4, "PBEsol": -2.9, "RPBE": -1.4, "spread": 1.5}, "perfect crystal": {"r²SCAN": -15.2, "PBEsol": -14.0, "RPBE": -12.0, "spread": 3.2}}}}, "structures": {"of": "Ir as an interstitial, or on a site beside an interstitial Mo atom, at the boundary, relaxed in r²SCAN", "cell_A": [[12.6031, 0.0, 0.0], [0.0, 7.0453, 0.0], [0.0, 0.0, 26.1918]], "boundary_at_z_A": 13.1, "symbols": "Mo Mo Mo Mo Mo Mo Mo Mo Mo Mo Mo Mo Mo Mo Mo Mo Mo Mo Mo Mo Mo Mo Mo Mo Mo Mo Mo Mo Mo Mo Mo Mo Mo Mo Mo Mo Mo Mo Mo Mo Mo Mo Mo Mo Mo Mo Mo Mo Mo Mo Mo Mo Mo Mo Mo Mo Mo Mo Mo Mo Mo Mo Mo Mo Mo Mo Mo Mo Mo Mo Mo Mo Mo Mo Mo Mo Mo Mo Mo Mo Mo Mo Mo Mo Mo Mo Mo Mo Mo Mo Mo Mo Mo Mo Mo Mo Mo Mo Mo Mo Mo Mo Mo Mo Mo Mo Mo Mo Mo Mo Mo Mo Mo Mo Mo Mo Mo Mo Mo Mo Mo Mo Mo Mo Mo Mo Mo Mo Mo Mo Mo Mo Mo Mo Mo Mo Mo Mo Mo Mo Mo Mo Mo Mo Mo Mo Ir", "lowest_form_A": [[9.45, 1.68, 0.0], [4.4, 1.76, 0.13], [6.96, 1.77, 0.29], [11.81, 4.15, 1.01], [2.4, 4.18, 1.03], [8.64, 4.18, 1.04], [5.54, 4.22, 1.05], [0.78, 6.44, 1.41], [10.29, 6.4, 1.43], [3.93, 6.38, 1.48], [7.13, 6.35, 1.51], [11.78, 6.35, 24.68], [2.38, 6.38, 24.72], [8.61, 6.4, 24.76], [5.52, 6.44, 24.79], [0.76, 4.22, 25.15], [10.26, 4.18, 25.15], [3.9, 4.18, 25.16], [7.09, 4.15, 25.18], [11.94, 1.77, 25.9], [1.9, 1.76, 26.06], [11.85, 1.42, 2.26], [2.46, 1.41, 2.36], [8.69, 1.39, 2.44], [5.56, 1.39, 2.48], [0.85, 3.53, 3.01], [10.27, 3.52, 3.02], [4.01, 3.54, 3.06], [7.13, 3.53, 3.08], [11.88, 5.67, 3.63], [2.43, 5.67, 3.68], [8.72, 5.66, 3.7], [5.58, 5.66, 3.73], [0.86, 0.7, 4.37], [10.32, 0.69, 4.39], [4.01, 0.7, 4.44], [7.16, 0.7, 4.45], [11.9, 2.84, 5.06], [2.45, 2.84, 5.11], [8.74, 2.84, 5.14], [5.59, 2.84, 5.18], [0.89, 4.94, 5.77], [10.33, 4.93, 5.77], [4.04, 4.94, 5.83], [7.18, 4.95, 5.85], [11.92, 7.05, 6.44], [2.47, 0.01, 6.5], [8.76, 7.04, 6.52], [5.61, 0.0, 6.57], [0.91, 2.12, 7.17], [10.34, 2.12, 7.18], [4.05, 2.12, 7.25], [7.18, 2.11, 7.26], [11.93, 4.23, 7.83], [2.49, 4.22, 7.88], [8.77, 4.22, 7.93], [5.63, 4.23, 7.98], [0.93, 6.36, 8.56], [10.36, 6.33, 8.54], [4.08, 6.36, 8.65], [7.22, 6.35, 8.68], [11.99, 1.42, 9.18], [2.5, 1.41, 9.34], [8.8, 1.39, 9.32], [5.63, 1.38, 9.41], [0.91, 3.53, 9.94], [10.38, 3.54, 9.96], [4.05, 3.52, 10.04], [7.23, 3.52, 10.08], [11.99, 5.65, 10.54], [2.49, 5.66, 10.6], [8.87, 5.64, 10.72], [5.65, 5.62, 10.84], [0.98, 0.7, 11.55], [10.64, 0.72, 11.16], [4.07, 0.66, 11.65], [7.14, 0.61, 11.63], [11.96, 2.81, 11.95], [2.41, 2.92, 12.05], [8.79, 2.75, 12.01], [5.57, 2.9, 12.09], [0.72, 5.3, 12.77], [10.82, 4.95, 12.96], [3.15, 5.49, 13.09], [8.09, 4.95, 13.22], [5.58, 5.3, 13.43], [0.73, 2.9, 14.1], [10.12, 2.75, 14.18], [3.9, 2.92, 14.14], [6.95, 2.8, 14.24], [11.76, 0.61, 14.57], [2.23, 0.66, 14.54], [8.26, 0.72, 15.04], [5.32, 0.7, 14.64], [0.66, 5.62, 15.36], [10.04, 5.64, 15.47], [3.82, 5.66, 15.59], [6.92, 5.65, 15.65], [11.67, 3.52, 16.12], [2.25, 3.52, 16.15], [8.53, 3.54, 16.23], [5.39, 3.53, 16.25], [0.67, 1.38, 16.78], [10.11, 1.39, 16.88], [3.8, 1.41, 16.85], [6.91, 1.42, 17.02], [11.69, 6.35, 17.51], [2.23, 6.36, 17.54], [8.55, 6.33, 17.65], [5.37, 6.36, 17.63], [0.67, 4.22, 18.22], [10.14, 4.22, 18.26], [3.81, 4.22, 18.31], [6.98, 4.23, 18.36], [11.72, 2.11, 18.93], [2.25, 2.12, 18.94], [8.57, 2.12, 19.02], [5.39, 2.12, 19.02], [0.69, 0.0, 19.62], [10.15, 7.04, 19.67], [3.83, 0.01, 19.69], [6.99, 7.05, 19.76], [11.73, 4.94, 20.35], [2.27, 4.94, 20.37], [8.58, 4.93, 20.42], [5.42, 4.94, 20.43], [0.71, 2.84, 21.01], [10.17, 2.84, 21.05], [3.85, 2.84, 21.08], [7.01, 2.84, 21.13], [11.75, 0.7, 21.74], [2.29, 0.7, 21.76], [8.59, 0.69, 21.8], [5.44, 0.7, 21.82], [0.73, 5.66, 22.46], [10.18, 5.66, 22.49], [3.87, 5.67, 22.51], [7.02, 5.67, 22.56], [11.78, 3.53, 23.11], [2.29, 3.53, 23.14], [8.64, 3.52, 23.17], [5.46, 3.52, 23.18], [0.74, 1.38, 23.72], [10.22, 1.39, 23.75], [3.84, 1.41, 23.83], [7.05, 1.42, 23.94], [9.45, 0.12, 13.09]], "top_of_the_easiest_route_A": [[9.45, 1.68, 0.0], [4.4, 1.76, 0.13], [6.96, 1.77, 0.29], [11.81, 4.15, 1.01], [2.4, 4.18, 1.03], [8.64, 4.18, 1.04], [5.54, 4.22, 1.05], [0.78, 6.44, 1.41], [10.29, 6.4, 1.43], [3.93, 6.38, 1.48], [7.13, 6.35, 1.51], [11.78, 6.35, 24.68], [2.38, 6.38, 24.72], [8.61, 6.4, 24.76], [5.52, 6.44, 24.79], [0.76, 4.22, 25.15], [10.26, 4.18, 25.15], [3.9, 4.18, 25.16], [7.09, 4.15, 25.18], [11.94, 1.77, 25.9], [1.9, 1.76, 26.06], [11.84, 1.43, 2.26], [2.44, 1.42, 2.36], [8.68, 1.41, 2.43], [5.54, 1.4, 2.46], [0.83, 3.55, 3.02], [10.26, 3.54, 3.03], [3.99, 3.55, 3.05], [7.11, 3.54, 3.07], [11.86, 5.69, 3.64], [2.4, 5.69, 3.68], [8.71, 5.68, 3.69], [5.55, 5.68, 3.71], [0.83, 0.72, 4.38], [10.3, 0.72, 4.4], [3.97, 0.72, 4.42], [7.13, 0.72, 4.43], [11.86, 2.86, 5.09], [2.4, 2.86, 5.12], [8.72, 2.86, 5.12], [5.55, 2.87, 5.15], [0.84, 4.97, 5.78], [10.3, 4.97, 5.79], [3.98, 4.98, 5.8], [7.14, 4.98, 5.81], [11.88, 7.09, 6.47], [2.41, 0.04, 6.52], [8.73, 7.09, 6.5], [5.56, 0.04, 6.51], [0.84, 2.16, 7.21], [10.3, 2.15, 7.2], [3.99, 2.16, 7.21], [7.15, 2.16, 7.21], [11.88, 4.27, 7.88], [2.42, 4.27, 7.92], [8.73, 4.26, 7.88], [5.57, 4.28, 7.9], [0.86, 6.39, 8.6], [10.3, 6.41, 8.59], [3.99, 6.39, 8.6], [7.17, 6.4, 8.6], [11.85, 1.46, 9.29], [2.43, 1.43, 9.32], [8.73, 1.46, 9.33], [5.63, 1.48, 9.25], [0.83, 3.6, 10.0], [10.28, 3.58, 9.98], [3.99, 3.61, 10.0], [7.18, 3.57, 9.99], [11.84, 5.71, 10.61], [2.4, 5.64, 10.74], [8.73, 5.71, 10.59], [5.68, 5.69, 10.64], [0.71, 0.74, 11.39], [10.28, 0.75, 11.59], [7.19, 0.71, 11.64], [11.8, 2.93, 12.04], [2.37, 2.86, 11.96], [8.71, 2.9, 12.05], [5.61, 2.95, 12.02], [0.02, 5.39, 13.07], [10.13, 5.36, 12.81], [2.44, 4.8, 13.64], [7.51, 5.34, 12.94], [4.97, 5.32, 13.13], [0.76, 2.74, 14.18], [10.23, 2.91, 14.12], [3.92, 2.7, 14.13], [7.04, 2.88, 14.13], [11.72, 0.61, 14.57], [2.17, 0.66, 15.16], [8.64, 0.61, 14.51], [5.51, 0.62, 14.6], [0.7, 5.57, 15.62], [10.18, 5.6, 15.39], [3.89, 5.6, 15.62], [6.97, 5.62, 15.46], [11.77, 3.48, 16.17], [2.32, 3.46, 16.29], [8.6, 3.49, 16.15], [5.44, 3.48, 16.18], [0.66, 1.37, 16.99], [10.16, 1.35, 16.78], [3.91, 1.36, 16.94], [7.04, 1.35, 16.81], [11.73, 6.31, 17.58], [2.31, 6.27, 17.7], [8.6, 6.32, 17.52], [5.47, 6.31, 17.58], [0.73, 4.18, 18.32], [10.17, 4.19, 18.25], [3.91, 4.18, 18.33], [7.04, 4.19, 18.27], [11.74, 2.08, 18.98], [2.32, 2.07, 19.04], [8.61, 2.09, 18.94], [5.49, 2.08, 18.99], [0.73, -0.03, 19.71], [10.17, 7.02, 19.64], [3.91, -0.03, 19.72], [7.05, 7.02, 19.68], [11.76, 4.92, 20.38], [2.33, 4.9, 20.43], [8.61, 4.91, 20.37], [5.49, 4.91, 20.41], [0.74, 2.81, 21.06], [10.18, 2.81, 21.04], [3.91, 2.81, 21.1], [7.05, 2.81, 21.08], [11.76, 0.67, 21.76], [2.34, 0.67, 21.79], [8.61, 0.68, 21.77], [5.49, 0.68, 21.81], [0.75, 5.64, 22.49], [10.2, 5.64, 22.48], [3.92, 5.65, 22.52], [7.06, 5.65, 22.53], [11.79, 3.51, 23.13], [2.32, 3.51, 23.16], [8.65, 3.52, 23.16], [5.48, 3.51, 23.18], [0.75, 1.37, 23.74], [10.22, 1.38, 23.75], [3.86, 1.39, 23.84], [7.07, 1.41, 23.92], [4.31, 0.79, 11.28], [2.69, 0.2, 12.91]]}, "notes_on_the_results": {"doubts": ["For Ir as an interstitial, or on a site beside an interstitial Mo atom, at the boundary: its highest hop along [001] moves 6 atoms at once, by 7.8 Å in all, in a cell only 7.0 Å wide, so its barrier may depend on that width.", "For Ir as an interstitial, or on a site beside an interstitial Mo atom, at the boundary: its highest hop along [1-20] moves 3 atoms at once, by 8.0 Å in all, in a cell only 7.0 Å wide, so its barrier may depend on that width."]}, "run_times": ["search for forms and paths on the learned potential PET-MAD, 32 runs (127 to 147 atoms): 1 to 3,230 s each on 8 vCPUs (AMD EPYC 9755).", "search for forms and paths on the learned potential PET-MAD, 2 runs (145 to 147 atoms): 9,102 to 9,252 s each on 16 vCPUs (AMD EPYC 9755).", "force constants on the learned potential PET-MAD, from which DFT's optimiser starts, 38 runs (145 to 147 atoms): 48 to 386 s each on 8 vCPUs (AMD EPYC 9755).", "r²SCAN relaxations of forms, paths and saddles in the DFT code, 42 runs (145 to 147 atoms): 15 to 298 s each on one H100.", "r²SCAN single point, with a search for lower electronic states, in the DFT code, 32 runs (127 to 147 atoms): 46 to 70 s each on one H100.", "PBEsol stresses of the perfect crystal, for its lattice, in the DFT code (1 atoms): 5 s on 16 vCPUs (AMD EPYC).", "PBEsol single point, with a search for lower electronic states, in the DFT code, 14 runs (127 to 147 atoms): 23 to 36 s each on one H100.", "RPBE stresses of the perfect crystal, for its lattice, in the DFT code (1 atoms): 4 s on 16 vCPUs (AMD EPYC).", "RPBE single point, with a search for lower electronic states, in the DFT code, 14 runs (127 to 147 atoms): 16 to 29 s each on one H100.", "r²SCAN relaxations of forms, paths and saddles in the DFT code, 6 runs (127 to 128 atoms): 240 to 990 s each on 16 vCPUs (AMD EPYC 9755, Intel Xeon 6975P-C).", "r²SCAN single point, with a search for lower electronic states, in the DFT code (128 atoms): 310 s on 16 vCPUs (AMD EPYC).", "PBEsol single point, with a search for lower electronic states, in the DFT code (128 atoms): 200 s on 16 vCPUs (AMD EPYC).", "RPBE single point, with a search for lower electronic states, in the DFT code (128 atoms): 136 s on 16 vCPUs (AMD EPYC)."]}